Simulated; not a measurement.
{"formula": "Fr2NaMoI6", "space_group": "Fm-3m", "property": "effective masses", "method": {"name": "r²SCAN+U+rVV10 without spin–orbit coupling or phonons, as the bare bands' conductivity masses, averaged over each edge's carriers at 300 K", "program": "The DFT code and BoltzTraP2 26.3.1", "known_error": "We have no test on magnets, whose masses depend strongly on the functional and the U."}, "notes": ["The distance to the next band is the least at one k-point, among the states within 0.1 eV of the edge.", "The masses are averaged over magnetic domains.", "Spin–orbit coupling on its heavy atoms can change the masses markedly.", "The moments are held in their order, which a real crystal may have lost at 300 K. Another order, even of nearly the same energy, can halve or double a heavy mass.", "These masses can depend strongly on the U, and with the same U two codes differed by a quarter in one of our tests. Real carriers in such a crystal may hop as small polarons, which are left out.", "The remaining notes are on the crystal's structure and ground state.", "Nearly all the compounds of Fr from which the hull is built are copies of like elements' compounds, so a missing competing phase is likelier than usual.", "r²SCAN+U+rVV10 can choose the wrong magnetic order, or give one to a crystal that really has none."], "caution": "Some of these results are doubtful; see the notes after them.", "values": {"electron_mass_mₑ": 0.65, "electron_density_of_states_mass_mₑ": 0.66, "effective_density_of_conduction_states_at_300_K_per_cm3": 1.3e+19, "distance_to_the_next_conduction_band_of_its_spin_eV": 0.32, "hole_mass_mₑ": 1.3, "hole_density_of_states_mass_mₑ": 4.4, "effective_density_of_valence_states_at_300_K_per_cm3": 2.3e+20, "distance_to_the_next_valence_band_of_its_spin_eV": 0.0}, "structure": {"cell": {"a": 11.842}, "sites": [["Fr", "8c", 0.25, 0.25, 0.25], ["Na", "4a", 0, 0, 0], ["Mo", "4b", 0.5, 0.5, 0.5], ["I", "24e", 0.2609, 0, 0]], "relaxed_in": "r²SCAN+U+rVV10 (U = 2.7 eV on Mo)", "starting_structure": "a guess, made by putting other elements into another crystal's structure, with its cell estimated from like compounds, by learned potentials and a fit to DFT's volumes"}, "ground_state": {"method": "r²SCAN+U+rVV10", "program": "dft", "energy_above_hull_meV_per_atom": 20, "magnetic_order": "antiferromagnetic"}, "notes_on_the_results": {"notes": ["HSE06 puts a band edge in another valley, so the masses may differ from these.", "The magnetic cell is twice as large as the crystal's primitive cell. That folds the bands, so the next band can be the same one, brought from another wavevector.", "The remaining notes are on the crystal's structure and ground state.", "The ground state's band edges weren't searched for again with spin–orbit coupling, so its gap with that may be too wide.", "The gap in r²SCAN+U+rVV10 may be too narrow, but a U on Mo or W can also open a gap in a crystal that is really a metal."]}, "run_times": {"this_property": ["r²SCAN+U+rVV10 single point with band energies, 6 runs (20 atoms, 64 k-points, spin-polarised): from 64 s (bands at 15 k-points) to 11 min (bands at 320 k-points) on 16 vCPUs, summing to 38 min.", "BoltzTraP2, band interpolation and Boltzmann transport (20 atoms, 24 bands, 431 irreducible k-points): 8 s on 4 vCPUs (AMD EPYC).", "Together these used 10 vCPU-hours."]}}